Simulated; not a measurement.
{"formula": "AgGaO2", "space_group": "P6_3/mmc", "property": "Seebeck coefficient against doping and temperature", "of": {"carriers": "electrons"}, "method": {"name": "Boltzmann equation at a constant relaxation time, on r²SCAN's bands with spin–orbit coupling", "program": "The DFT code and BoltzTraP2 26.3.1", "known_error": "In our only tests with gaps over 1 eV in r²SCAN, on three oxides and TiCoSb, whose gaps reach 2.2 eV, it fell short of all 14 measured coefficients, typically by a third. Our checks add no k-points between the lines that a note describes, so a value can occasionally be off by several times what they show, above all where many bands cross near an edge, as in a supercell."}, "notes": ["Each mass is that of one parabolic band with as many electrons and the same conductivity or Seebeck coefficient. Those are of the electrons alone, and count the undoped crystal's own among them.", "The values without an axis are for grains of all orientations side by side.", "While one sign of carrier conducts, the coefficient depends on how the relaxation time changes with energy, and not on its length. The second set of values has scattering in proportion to the density of states, which in doped crystals missed measurements by more, nearly always falling short, and sometimes had the wrong sign.", "The highest power factor is sought among the dopings of 10¹⁷ to 10²¹ per cm³ that give the coefficient the carriers' own sign, and leave the Fermi level within 0.5 eV of the gap.", "Doping only moves the Fermi level in the static crystal's bands, which is crude at 10²¹ per cm³. Phonon drag and polarons are left out, and whether the crystal can be so doped or so heated isn't calculated.", "The remaining notes are on the crystal's structure and ground state.", "r²SCAN puts Cu's and Ag's filled d levels too high, so such a compound's gap is typically 0.8 to 1.5 eV too narrow, and can close."], "caution": "Some of these results are doubtful; see the notes after them.", "values": {"net_doping_per_cm3": [1e+18, 1e+19, 1e+20, 1e+21], "seebeck_coefficient_microvolt_per_K": {"300 K": [-366, -179, -55, null], "600 K": [-458, -264, -103, null], "900 K": [-498, -318, -142, null]}, "seebeck_coefficient_with_scattering_by_density_of_states_microvolt_per_K": {"300 K": [-321, -139, -32, null], "600 K": [-408, -216, -65, null], "900 K": [-456, -264, -95, null]}, "seebeck_coefficient_by_axis_microvolt_per_K": {"a": {"300 K": [-365, -179, -52, null], "600 K": [-456, -262, -99, null], "900 K": [-488, -314, -137, null]}, "c": {"300 K": [-367, -180, -57, null], "600 K": [-460, -266, -106, null], "900 K": [-507, -322, -146, null]}}, "conductivity_over_relaxation_time_1e18_per_ohm_m_s": {"300 K": [0.078, 0.77, 7.0, null], "600 K": [0.074, 0.74, 6.9, null], "900 K": [0.074, 0.71, 6.7, null]}, "conductivity_over_relaxation_time_by_axis_1e18_per_ohm_m_s": {"a": {"300 K": [0.059, 0.58, 5.2, null], "600 K": [0.055, 0.55, 5.0, null], "900 K": [0.055, 0.52, 4.8, null]}, "c": {"300 K": [0.12, 1.2, 11, null], "600 K": [0.11, 1.1, 11, null], "900 K": [0.11, 1.1, 10, null]}}, "undoped_seebeck_coefficient_microvolt_per_K": {"600 K": -553, "900 K": -348}, "undoped_seebeck_coefficient_with_scattering_by_density_of_states_microvolt_per_K": {"600 K": -903, "900 K": -593}, "undoped_seebeck_coefficient_by_axis_microvolt_per_K": {"a": {"600 K": -420, "900 K": -240}, "c": {"600 K": -708, "900 K": -471}}, "undoped_conductivity_over_relaxation_time_1e18_per_ohm_m_s": {"600 K": 0.00026, "900 K": 0.017}, "undoped_conductivity_over_relaxation_time_by_axis_1e18_per_ohm_m_s": {"a": {"600 K": 0.00021, "900 K": 0.014}, "c": {"600 K": 0.00037, "900 K": 0.024}}, "undoped_carriers_of_each_sign_per_cm3": {"600 K": 2900000000000000.0, "900 K": 1.9e+17}, "fermi_level_above_the_conduction_band_bottom_eV": {"300 K": [-0.04, 0.03, 0.2, null], "600 K": [-0.15, -0.02, 0.18, null], "900 K": [-0.27, -0.08, 0.16, null]}, "conductivity_mass_in_electron_masses": {"300 K": [0.36, 0.37, 0.4, null], "600 K": [0.38, 0.38, 0.41, null], "900 K": [0.4, 0.4, 0.42, null]}, "seebeck_mass_in_electron_masses": {"300 K": [0.37, 0.37, 0.4, null], "600 K": [0.38, 0.38, 0.4, null], "900 K": [0.39, 0.39, 0.4, null]}, "highest_power_factor_over_relaxation_time_1e10_W_per_m_K2_s": {"300 K": 2.6, "600 K": 7.4, "900 K": 14}, "doping_at_that_power_factor_per_cm3": {"300 K": 2e+19, "600 K": 6e+19, "900 K": 1e+20}, "seebeck_coefficient_at_that_power_factor_microvolt_per_K": {"300 K": -134, "600 K": -129, "900 K": -134}, "gap_of_these_bands_eV": 1.13}, "structure": {"cell": {"a": 2.984, "c": 12.418}, "sites": [["Ag", "2c", "1/3", "2/3", 0.25], ["Ga", "2a", 0, 0, 0], ["O", "4f", "1/3", "2/3", 0.0808]], "relaxed_in": "r²SCAN", "starting_structure": "a calculated one from the Open Quantum Materials Database"}, "ground_state": {"method": "r²SCAN", "program": "dft", "energy_above_hull_meV_per_atom": 0, "magnetic_order": "none"}, "notes_on_the_results": {"notes": ["The undoped crystal's own electrons and holes change the coefficient by 10 μV/K or more up to 10¹⁸ per cm³ at 900 K, and the second set's often at heavier doping and lower temperature too. Those values hang on the gap, and on giving electrons and holes the same relaxation time. r²SCAN usually makes a gap too narrow. HSE06 gives these bands a gap of 2.05 eV.", "The bands have a gap of 1.13 eV, against a gap of 1.13 eV without spin–orbit coupling.", "The sums count the calculated bands' states within 1.2 eV of the band edges, with BoltzTraP2's limit on the Fermi function's argument (fd._FD_XMAX) set to 60. For the second set, our script finds the mean squared velocity at each energy in bins of 0.005 meV, on up to eight randomly shifted k-meshes.", "BoltzTraP2 interpolated the bands from 532 k-points that symmetry leaves distinct, and misses further points near the edges by about 1 meV. The crystal's lattice planes lie up to 12.4 Å apart, so each k-point near a band edge was put on a line of 12 across the zone, at right angles to those planes. As a check, the sums were repeated with lines of half as many, and with a Fourier series that is smoother from one line to the next, each time with other random shifts. That changes the given tables of Seebeck coefficients and conductivities by 4% or less, with a coefficient's size taken as at least 86 μV/K and at most 500.", "The undoped values hang on the gap, and the coefficient above all on the assumption that electrons and holes have the same relaxation time. At 600 K they hold only for a perfect crystal, since a real one's defects can outnumber so few carriers. At 300 K so few carriers cross the gap that they aren't given.", "A null Seebeck coefficient at one doping is where the Fermi level would lie over 0.5 eV beyond the gap, which wasn't calculated."]}, "run_times": {"this_property": ["r²SCAN+SOC single point with band energies, 3 runs (8 atoms, 128 k-points): from 7 s (bands at 40 k-points) to 11 s (bands at 147 k-points) on 16 vCPUs (AMD EPYC), summing to 27 s.", "r²SCAN+SOC single point with band energies, 2 runs (8 atoms, 128 k-points, bands at 153 k-points): 31 to 37 s each on 4 vCPUs (Intel Xeon).", "BoltzTraP2, band interpolation and Boltzmann transport, 3 runs (8 atoms, 4 bands): from 9 s (451 irreducible k-points) to 10 s (532 irreducible k-points) on 4 vCPUs (AMD EPYC), summing to 29 s.", "Together these used 14 vCPU-minutes."]}}